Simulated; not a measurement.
{"property": "core-level binding energies and their shifts (XPS)", "surface": "bare Ta(110)", "species": "O (oxygen atom), adsorbed whole. It is bonded to 3 Ta of the surface, in a hollow with no atom of the next layer beneath it.", "structure_from": "r²SCAN+rVV10 in our DFT code relaxed it, after a search with a learned potential. It's the lowest structure found in which the adsorbate stays whole, and its reactions, which may lead lower, weren't searched for. In that functional it lies at -8.25 eV from the clean slab and the free adsorbate.", "series": ["Core levels after adsorption of single atoms on bare Ta(110), changing the element", "Core levels after adsorption of OHx on bare Ta(110), changing the number of H", "Core levels after adsorption of O on the close-packed faces of bare metals, changing the metal"], "slab": "The slab was cut from the bulk crystal, with 4 atomic layers. The lowest 2 are held at the bulk's places. Here its cell has 64 Ta and O in all, on 1.23 nm², which makes 0.81 of the added species per nm².", "definition": "A binding energy is the energy that takes one electron out of that atom's core shell, with the other electrons relaxed and the nuclei held, as in the main line of an X-ray photoelectron spectrum (XPS). It counts from the Fermi level. For a shift from a gas, the clean face's work function is added. A shift is this line less the other, so that a positive one is a higher binding energy. Its initial-state part is the change in the depth of the shell's Kohn–Sham level without a hole, and its final-state part is the rest, which is negative where the hole is better screened. Satellites, multiplets and vibrations are left out.", "method": "Plane-wave PAW DFT in VASP 6.6.1, in r²SCAN, RPBE and PBEsol, all on that one structure, with a cutoff of 450 eV, real-space projectors, Gaussian smearing of 0.15 eV, a shifted 3×3 mesh, and the Coulomb kernel cut off across the vacuum. The PAW files are Ta_pv and O. Each energy is the difference of two self-consistent total energies, with and without the hole (ΔSCF). The hole is spherical and has no spin, and the rest of the core is frozen. The runs have no spin. The electron goes to the Fermi level. Our own classical correction, for a charge and its mirror image with the calculated dipole, takes out the repulsion of the hole's periodic images. Charges are Bader's, from critic2, and count the hole's own. They're only a rough guide to a shift, since a hole makes its atom's basin swell, and the border between two atoms of one element moves easily. So a species' gain of Bader electrons overstates what the hole draws from the slab, most of all where its atom is bonded to the surface. A bond here is a distance within about 0.4 Å of the sum of two covalent radii.", "scale": "The calculation gives only differences, so each functional is made to match one measured line of each element, which no shift depends on: O 1s at 539.9 eV in H2O gas (as given by Ozaki et al., 2016); Ta 4f7/2 at 21.6 eV from the Fermi level in tantalum (as given by the X-Ray Data Booklet).", "known_errors": "Our lab check was on faces of metals, clean and with atoms or small molecules. r²SCAN missed 19 measured shifts of the substrate's own top atoms by 0.07 eV on average, or 20% of their mean size (RPBE by 0.06 eV and PBEsol by 0.06 eV), and by 0.1 at most, and had the right sign in 15 of the 15 of 0.2 eV or more. It missed 34 binding energies by 0.20 eV on average, or 0.05% (RPBE by 0.26 eV and PBEsol by 0.27 eV), and by 0.7 at most. In a change of those from one species or surface to another it missed by 0.29 eV, or 23% of the changes' mean size. That met our own marks. On the molecules by which we chose the PAW files, r²SCAN's shifts differed on average from those of all-electron PySCF, whose whole core relaxes, by 0.03 eV for O (2%; 8 molecules; 0.05 eV in the final-state part alone) and 0.19 eV for Ta (6%; 3 molecules; 0.07 eV in the final-state part alone). In tests on Al, Cu or Ru, a line moved by 0.02 eV on average and 0.07 at most with the holes twice as far apart, at the same coverage (6 holes, in PBEsol); by 0.01 eV on average and 0.02 at most with a finer k-mesh (6 holes, in PBEsol); by 0.04 eV on average and 0.14 at most with a cutoff of 600 eV and exact projectors (6 holes, in r²SCAN). At the top of a tall species the holes' distance moved one by 0.11 eV. No thicker slab of a metal was tested. No shift of a surface species from a free molecule was checked against measurements, and such a one also has the error of the face's vacuum level. The lines are for this coverage, and include the field of the species in the other cells. In three PBEsol tests outside metals, a quarter of the coverage moved a line by 0.14 to 0.37 eV, or 14 to 27% of the species' change to the vacuum level. A line also depends on its structure: bonds 0.02 Å shorter moved one molecule's Hf 4f by 0.22 eV.", "substrate": {"about": "Its own lines are of a hole in a supercell of 64 atoms of the bulk crystal, at the slab's calculated lattice. The scales' crystals have lattices of their own, so even a pure metal's line can differ a little from the one that sets its scale.", "binding_energy_eV": {"Ta 4f7/2": {"r²SCAN": 21.57, "RPBE": 21.57, "PBEsol": 21.57}}, "clean_face's_work_function_eV": {"r²SCAN": 4.89, "RPBE": 4.66, "PBEsol": 4.88}, "work_function_with_the_species_in_r²SCAN_eV": 4.77}, "lines": [{"line": "O 1s", "atom": "O1", "which_is": "O, bonded to 3 Ta of the surface", "atoms_like_it_with_itself": 1, "bond_lengths_ang": {"surface Ta": [2.03, 2.03, 2.07]}, "height_over_the_clean_face's_outermost_heavy_atom_ang": 1.1, "binding_energy_eV": {"r²SCAN": 530.62, "RPBE": 530.63, "PBEsol": 530.81}, "shifts": [{"from": "free H2O's O bonded to 2 H", "eV": {"r²SCAN": -4.39, "RPBE": -4.61, "PBEsol": -4.21}, "initial-state_part_in_r²SCAN_eV": 1.43, "final-state_part_in_r²SCAN_eV": -5.82}], "in_r²SCAN": {"bader_charge_without_and_with_the_hole_e": [-1.24, -0.81], "species'_gain_of_bader_electrons_with_the_hole": 0.57, "correction_for_the_hole's_images_already_included_eV": 0.0}}, {"line": "Ta 4f7/2", "atom": "Ta2", "which_is": "surface Ta bonded to 10 Ta, and to O of the species", "atoms_like_it_with_itself": 3, "bond_lengths_ang": {"Ta": "2.81 to 3.33", "species O": [2.03]}, "height_over_the_clean_face's_outermost_heavy_atom_ang": 0.1, "binding_energy_eV": {"r²SCAN": 22.38, "RPBE": 22.32, "PBEsol": 22.32}, "shifts": [{"from": "the substrate's own line", "eV": {"r²SCAN": 0.81, "RPBE": 0.75, "PBEsol": 0.75}, "initial-state_part_in_r²SCAN_eV": 0.91, "final-state_part_in_r²SCAN_eV": -0.1}], "in_r²SCAN": {"bader_charge_without_and_with_the_hole_e": [0.35, -0.32], "range_of_the_like_atoms'_initial-state_shifts_from_this_one_eV": [-0.06, 0.0], "correction_for_the_hole's_images_already_included_eV": 0.0}}], "agreement_of_the_functionals": {"shifts_whose_sign_they_agree_on": 2, "shifts_whose_sign_they_disagree_on": 0, "their_mean_span": "0.23 eV, or 9% of the shifts' mean size"}, "clean_face's_top_atoms'_binding_energies_in_r²SCAN_eV": ["Ta bonded to 10 Ta, 0.0 Å deep: 21.91", "Ta bonded to 14 Ta, 2.2 Å deep: 21.58"], "structure": {"about": "In Å, with z along the outward normal. The atoms with lines are numbered, and the rest of the species and the slab's nearest atoms follow.", "cell_ang": [[11.41, 0.0, 0.0], [-3.803, 10.757, 0.0], [0.0, 0.0, 18.0]], "atoms": ["O1 0.00 0.00 0.00", "Ta2 -0.33 -1.71 -1.04", "Ta 1.51 0.88 -1.04", "Ta -1.47 1.03 -1.02", "Ta 0.62 -0.44 -3.36", "Ta -1.28 -3.13 -3.35", "Ta -3.21 -1.78 -1.13", "Ta 0.63 -4.46 -1.09", "Ta 2.60 -1.84 -1.15", "Ta -2.23 -0.43 -3.32", "Ta 1.57 -3.14 -3.35", "Ta -2.20 -4.46 -1.12"]}, "run_times": ["the ground state of a slab in VASP, in PBEsol and then RPBE and then r²SCAN (65 atoms): 2,097 s on 16 vCPUs (Intel Xeon).", "a core hole of a slab in VASP, in PBEsol and then RPBE and then r²SCAN, 2 runs (65 atoms): 2,201 to 2,621 s each on 16 vCPUs (AMD EPYC, Intel Xeon)."]}